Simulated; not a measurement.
{"formula": "Mg3Rh4Zn", "space_group": "R-3m", "property": "orbital make-up of the electronic states", "method": {"name": "r²SCAN, with Löwdin's projections of the states", "program": "our DFT code", "known_error": "In our tests on 61 crystals, our DFT code and VASP agreed within 0.05 eV on a centre and 1 point on a share nine times in ten, but another choice of orbitals often changes a share by 10 to 60% of itself, and typically moves a centre by 0.1 eV, or by 0.3 for an early metal's d and 0.7 for a metal's p."}, "notes": ["Our DFT code projects the states on free atoms' orbitals, made orthogonal by Löwdin's method, and our own script averages over energy, so counts and shares are approximate.", "A shell's centre is the mean energy of the middle 80% of its filled states, over all its element's atoms, and its marks are the means around their 10% and 90% points. Its count includes its share of the bonds, so a formally empty shell has one too.", "In our tests against measurement (in arXiv:1505.05245 and arXiv:2007.11150), r²SCAN put the d states of Zn and Cd 1.6 to 3.2 eV too high.", "Energies are from the Fermi level, and states are counted down to −12 eV, or −17 for Zn 3d. A shell may have gaps between its marks, so its centre is a mean and needn't be a level. Weight in a distant band can pull a mark far out, and the centre too.", "Densities of states are of both spins, and are converged to about 5%, except beside narrow peaks and in dips. Those at the Fermi level are averaged over about 0.1 eV, so beside a steep edge they take in its tail.", "The rest of the states lies in shells that aren't named, such as most elements' outer s, or in no orbital, as between the atoms. Most metals' empty p shells aren't projected on, so their neighbours' counts and shares take in part of that weight."], "values": {"filled_shells": {"Rh 4d": {"electrons_per_atom": 8.8, "centre_eV": -1.78, "lower_mark_eV": -3.5, "upper_mark_eV": -0.5}, "Zn 3d": {"electrons_per_atom": 10.0, "centre_eV": -6.57, "lower_mark_eV": -6.6, "upper_mark_eV": -6.1}}, "states_at_the_fermi_level_per_eV_per_atom": 0.47, "mean_states_per_eV_per_atom_in_ranges_from_the_fermi_level": {"−1.5 to 0 eV": 1.47, "−0.3 to 0 eV": 0.78, "0 to 0.3 eV": 0.42, "0 to 1.5 eV": 0.26}, "shares_at_the_fermi_level_percent": {"Rh 4d": 68, "Zn 3d": 1, "the rest": 31}, "states_at_the_fermi_level_per_eV_per_atom_of_its_element": {"Rh 4d": 0.64, "Zn 3d": 0.027}}, "structure": {"cell": {"a": 4.326, "c": 21.216}, "sites": [["Mg", "3a", 0, 0, 0], ["Mg", "6c", 0, 0, 0.2502], ["Rh", "6c", 0, 0, 0.1272], ["Rh", "6c", 0, 0, 0.3771], ["Zn", "3b", 0, 0, 0.5]], "relaxed_in": "r²SCAN", "starting_structure": "a calculated one from the Alexandria database"}, "ground_state": {"method": "r²SCAN", "program": "our DFT code", "energy_above_hull_meV_per_atom": 2, "magnetic_order": "none"}, "notes_on_the_results": {"notes": ["Within 1.5 eV of the Fermi level the density of states, per eV and atom and averaged over about 0.1 eV, is highest (2.18) at −0.90 eV. It stays above half of that from −1.73 to −0.28 eV, which reaches beyond those 1.5 eV. Within 1.5 eV of the Fermi level it is lowest (0.13) at +1.25 eV."]}, "run_times": {"this_property": ["Our DFT code, r²SCAN single point with density of states (8 atoms, 10×10×10 k-mesh, 18×18×18 k-mesh for the density of states): 24 s on 16 vCPUs (AMD EPYC)."]}}